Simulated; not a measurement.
{"formula": "MgP2", "space_group": "Pna2_1", "property": "refractive index and optical absorption", "method": {"name": "r²SCAN by independent particles, moved to HSE06's gap, without excitons, local fields, phonons or spin–orbit coupling", "program": "dft", "known_error": "In our tests on 54 crystals with direct gaps over 1.2 eV, it missed the refractive index measured below the gap by 3% on average, while Abbe numbers were about a quarter too high, and absorption near the edge was often only half the measured."}, "notes": ["The onsets share the error of HSE06's gap. In our tests on 150 semiconductors to which it gave 1 to 4 eV, HSE06 missed the measured gap by 0.3 eV on average, and was up to about 1 eV too narrow in ionic ones.", "Coordinates of k are in the reciprocal axes of the conventional cell.", "The remaining notes are on the crystal's structure and ground state.", "The gap in r²SCAN is typically 20 to 30% too narrow, by our tests."], "structure": {"cell": {"a": 9.845, "b": 5.373, "c": 5.243}, "sites": [["Mg", "4a", 0.1481, 0.1017, 0], ["P", "4a", 0.0047, 0.7274, 0.1435], ["P", "4a", 0.122, 0.4465, 0.3429]], "relaxed_in": "r²SCAN", "starting_structure": "a calculated one from the Alexandria database"}, "values": {"refractive_index_at_long_wavelengths": 2.6, "electronic_permittivity": 6.78, "refractive_index_at_589_nm": 2.88, "refractive_index_at_589_nm_by_polarisation": {"along a": 2.75, "along b": 2.84, "along c": 3.05}, "birefringence_at_long_wavelengths": 0.187, "birefringence_at_589_nm": 0.301, "abbe_number": null, "onset_of_direct_absorption_at_1_per_μm_eV": 2.32, "onset_above_band_gap_eV": 0.27, "onset_of_direct_absorption_at_10_per_μm_eV": 3.07, "direct_absorption_at_589_nm_per_μm": 0, "efficiency_of_an_ideal_solar_cell_0.5_μm_thick_by_direct_absorption_percent": 13.5}, "ground_state": {"method": "r²SCAN", "program": "dft", "energy_above_hull_meV_per_atom": 63, "magnetic_order": "none"}, "notes_on_the_results": {"notes": ["Every transition is moved up by 0.52 eV, which makes the least direct gap 2.31 eV, as in HSE06. The band gap in HSE06 is 2.05 eV, and without phonons nothing is absorbed between the two.", "The transition across r²SCAN's least direct gap, at a point near k = (0.34, 0.06, 0.06), is weak: its Kane energy 2|p|²/m is 0.20 eV, as a mean over polarisations (0.01 along a, 0.19 along b and 0.40 along c). The first transition at that point whose mean Kane energy is 1 eV or more lies 2.25 eV higher.", "Some polarisation reaches 1 per μm at 2.31 eV, and at 2.45 eV all of them do, a spread of 0.14 eV. By axis, it is first reached at 2.45 eV along a, 2.32 eV along b and 2.31 eV along c.", "Up to 9 eV, the mean ε₂, smoothed, has a peak of 10 at 4.9 eV.", "The mean index rises by 0.2718 from 656 to 486 nm, for an Abbe number of 6.9, which doesn't count, since the crystal absorbs at or near those wavelengths.", "Sunlight (AM1.5G) offers 13.6 mA/cm² above the band gap of 2.05 eV, of which a film 500 nm thick on a mirror, with no reflection at its front, absorbs 8.5 by direct transitions. With only the radiative loss of a perfect absorber with that gap, a film's efficiency would be 13.5%."]}, "run_times": {"this_property": ["HSE06 single point with band energies (12 atoms, 54 k-points, bands at 8 k-points): 76 s on 16 vCPUs (Intel Xeon).", "r²SCAN single point with independent-particle optics, 2 runs (12 atoms, 64 k-points): 14 s (1 k-point for the optics, 21 empty bands) and 2.3 min (52 empty bands) on 4 vCPUs (AMD EPYC).", "Together these used 30 vCPU-minutes."]}}